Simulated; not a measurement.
{"formula": "Mn2FeCo2IrAl2", "space_group": "P-4m2", "property": "optical response and colour of a metal", "method": {"name": "r²SCAN", "program": "dft", "known_error": "In our tests on 21 metals, its reflectance near 633 nm missed the measured one by 4 percentage points in the median, but by 19 to 28 in copper, TiN and AuAl₂, and in an earlier test by 38 in VN."}, "notes": ["The spectrum is that of independent particles, without local fields or spin–orbit coupling. The free electrons' damping isn't calculated, but taken as 0.1 eV. The transitions between bands are smeared by 0.1 eV, and their lifetimes, which would smooth peaks and dips, are left out.", "A reflectance is a flat surface's at normal incidence, and the colour is that of its mirror reflection in daylight. They and ε are means over polarisations. The film is free-standing and has that mean ε, and the sunlight is AM1.5G. The sphere is far smaller than the wavelength, and a value for a range is a mean over photon energy. The dip is the lowest clear local minimum from 390 to 750 nm, and its place is only rough.", "These are the figures of the magnetic order that is given, and can change much with that order. The plasma energy and colour can be far off if the moments are false.", "The lowest plasmon is taken as the first energy at which ε₁ rises through zero with an ε₂ under 2, or under 5 if that zero is sharp. The strongest peak of energy loss can lie far higher. Over 8 eV ε₁ often grazes zero, so the plasmon can be many eV wide, and another zero could have counted. Its energy hasn't been tested against measurement.", "The remaining notes are on the crystal's structure and ground state.", "r²SCAN puts the magnetic metals Cr, Fe and Co too low in energy beside many of their compounds, so one that has been made can seem unstable, most of all where that element is among its competing phases.", "r²SCAN can give a metal moments that are too large, or that the real one lacks, and can choose the wrong order."], "values": {"unscreened_plasma_energy_of_free_electrons_eV": 2.53, "polarisation_of_plasmon_and_onset": "none, as they are those of the mean ε", "lowest_plasmon_eV": 18.46, "interband_onset_eV": null, "reflectance_percent": {"450 nm": 49, "550 nm": 49, "633 nm": 52, "650 nm": 52}, "permittivity_at_633_nm": {"ε1": 7.2, "ε2": 23}, "dip_in_reflectance": {"wavelength_nm": 500, "reflectance_percent": 48}, "interband_ε2": {"0.5 eV": 48, "0.75 eV": 34, "1 eV": 22, "1.25 eV": 20, "1.5 eV": 21, "2 eV": 23, "3 eV": 21, "5 eV": 7.5}, "colour_CIELAB": {"L*": 76, "a*": 3, "b*": 1, "C*": 3}, "sunlight_absorbed_by_an_opaque_piece_percent": 48, "daylight_through_a_10_nm_film_percent": 22, "width_of_hyperbolic_range_eV": 0.0, "absorption_of_a_small_sphere_in_water_um2_per_um3": {"400 to 700 nm": 11, "700 to 1350 nm": 4.7}, "mean_interband_ε2_from_800_to_2500_nm": 27}, "structure": {"cell": {"a": 4.12, "c": 5.847}, "sites": [["Mn", "2g", 0, 0.5, 0.2414], ["Fe", "1a", 0, 0, 0], ["Co", "1b", 0.5, 0.5, 0], ["Co", "1d", 0, 0, 0.5], ["Ir", "1c", 0.5, 0.5, 0.5], ["Al", "2g", 0, 0.5, 0.7498]], "relaxed_in": "r²SCAN", "starting_structure": "a calculated one from the Open Quantum Materials Database"}, "ground_state": {"method": "r²SCAN", "program": "dft", "energy_above_hull_meV_per_atom": 129, "magnetic_order": "ferrimagnetic"}, "notes_on_the_results": {"notes": ["The free electrons' plasma energy is 2.53 eV (2.5 across c and 2.6 along c). The mean ε₁ first rises through zero at 0.83 eV, but with an ε₂ of 30 that is too damped to count as a plasmon. The lowest zero that is sharp, or has little loss, is the plasmon at 18.46 eV.", "The mean ε₂ of the transitions between bands is already over 1 at 0.3 eV, the lowest energy that is looked at, so no onset is given. A clear window, in which it stays under 1 just above the plasmon, is looked for only where the plasmon lies under 5 eV.", "The absorption of a small sphere of it in water has no strong, clear peak between 0.5 and 5 eV, but rises to 63 μm² per μm³ by 5 eV. The sphere's plasmon needs ε₁ near −3.5 and a small ε₂.", "From 0.66 eV to 0.85 eV, ε₁ is negative for one polarisation and positive for another, and that is the widest of several such stretches. But to count as hyperbolic it has to be larger in size than ε₂ in both, and no such range is 0.05 eV wide. Within that stretch it comes nearest at 0.81 eV, where ε is −1.1 + 32i across c and 1.1 + 30i along c."]}, "run_times": {"this_property": ["r²SCAN single point with independent-particle optics (8 atoms, 864 k-points, 122 bands, k·p interpolation between the k-points, spin-polarised): 3.3 min on 4 vCPUs (AMD EPYC)."]}}